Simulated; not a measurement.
{"material": "amorphous SiO₂/largely crystalline HfO₂ with an oxide layer of Ta", "family": "dipole layers between amorphous silica and largely crystalline hafnia", "design": {"dopant": "Ta", "codopant": null, "share": 50}, "added_cations_1e14_per_cm2": {"Ta": 7.26}, "method": "Learned potentials made this structure. NEP89 quenched the two films, and PET-MAD relaxed them, and then, with every mass set to 25 u, melted the middle of the stack at 5000 K, held it at 3200 K for 4.5 ps, cooled it to 1400 K in 9 ps and then to 100 K, and relaxed it. r²SCAN at 500 eV (PAW, Γ point, dipole correction) then relaxed it for up to 12 steps, towards 0.12 eV/Å. Atoms tagged 0 stayed where the potentials put them, and those tagged 2 moved as one body. The undoped stacks' and crystalline oxides' values were calculated beforehand in the DFT code, with the same PAW files. A threshold shift is the vacuum step of a blank, which is the same stack with a layer of HfO₂, less this stack's.", "check_against_measurements": "This method missed its check: for six elements, differences between mean shifts were 0.32 V off, where 0.25 was allowed and predicting no change gives 0.44. That supports a large change's direction, and not its size. The other quantities are unchecked.", "limits": "There is no silicon channel, gate metal or fixed charge, and the layer was put at the interface by hand. The potentials have no explicit long-range electrostatics. PET-MAD's energies favour large dipoles more than r²SCAN's do, so it probably exaggerates differences between layers. The slab's free faces can set its gap. The melt's height is fixed by an assumed volume for each oxide, which the added thickness mostly repeats.", "note": "This is one small glass. Its step scatters from glass to glass by 0.6 to 1.2 V, depending on the layer, so only the mean of many is a prediction. A state's shares are as the DFT code divides it among the atoms, and another division would give other shares.", "zero_of_the_shifts": "The blank only adds HfO₂ to HfO₂, which should shift nothing, yet its vacuum step lies 0.26 ± 0.05 V from that of the stack with no layer, for an unknown cause. So the zero of these shifts is unsure by about that much, and those from the blank were mostly more negative than the measured ones. This layer's mean shift is negative from the blank and positive from the stack with no layer, so the calculation doesn't show which way it moves a threshold.", "threshold_shift_of_all_cells_V": {"mean": -0.119, "standard_error": 0.067, "cells": 127, "mean_from_the_stack_with_no_layer": 0.142}, "r2SCAN": {"vacuum_step_hafnia_less_silica_eV": -1.577, "slab_gap_eV": 3.674, "highest_filled_state_shares": {"O": 0.95, "Si": 0.0, "Hf": 0.03, "Ta": 0.02}, "lowest_empty_state_shares": {"O": 0.34, "Si": 0.01, "Hf": 0.04, "Ta": 0.62}, "threshold_shift_V": -0.281, "largest_force_left_eV_per_angstrom": 0.119, "dopants": {"Ta": {"effective_coordination_number": 4.81, "oxygen_bond_angstrom": 1.93, "share_of_its_oxygens_on_Si": 0.16, "share_of_its_oxygens_on_Hf": 0.62}}, "Si_O_Si_bridges": 45, "oxygens_on_one_Si": 6, "O_O_bonds": 0}, "structure_from_the_learned_potentials": {"cell_angstrom": [10.5, 10.5, 30.0], "elements": "O O Si O Si O O O O O Si Si O O O O O O O Si O O Si O O O O O Si O O O O Si O Si O Si O O Si O O O Si O O O Si O Si Si Si Si Si O O O O O O O O O Si Si Si Si O Si O Si Hf O O O Hf Hf O O O O O O Hf Hf O O O O O O O O O O O O O O O Hf Hf O O Hf Hf O O Hf Hf O O O Hf O O Hf Hf Hf O Hf O O O O O Hf O O Hf Hf O Hf O O O O Hf Hf O O Hf Hf Ta O O Ta O O O O O Ta O Ta O O O O Ta O O O Ta Ta O O Ta O O O", "tags": "0001001101111000001110110011010100000101011001001011111111001111100000001122122121212221211112212222221121111222212211221121211222112111121211121111111111111111111111111111", "positions_angstrom": [[3.497, 2.172, 6.365], [4.709, 10.22, 8.692], [0.591, 2.062, 8.727], [7.272, 2.494, 9.189], [2.102, 1.363, 6.375], [1.678, 7.81, 5.267], [0.738, 1.952, 10.319], [3.905, 3.516, 11.981], [9.574, 1.588, 8.383], [8.474, 0.919, 10.762], [7.096, 3.99, 9.723], [9.612, 4.902, 11.287], [6.108, 4.326, 10.958], [1.025, 2.388, 5.71], [9.637, 4.157, 6.458], [4.038, 8.484, 5.919], [7.383, 0.137, 8.334], [5.687, 0.768, 6.525], [4.74, 7.919, 10.989], [4.667, 4.838, 11.488], [10.435, 5.956, 10.33], [10.448, 8.305, 9.0], [4.742, 0.996, 9.696], [8.588, 4.274, 10.227], [1.365, 6.654, 7.648], [8.922, 6.267, 8.079], [8.328, 7.476, 10.397], [2.339, 7.777, 9.915], [2.509, 8.99, 6.025], [7.714, 10.155, 12.755], [2.26, 10.498, 5.5], [3.456, 1.282, 10.623], [4.19, 7.248, 8.296], [8.236, 1.189, 9.202], [9.948, 6.637, 5.733], [6.011, 10.142, 7.666], [7.526, 5.428, 6.038], [3.833, 7.147, 9.875], [5.747, 3.474, 6.44], [4.614, 8.572, 13.639], [4.978, 2.168, 6.98], [9.395, 8.254, 12.721], [10.398, 3.698, 12.037], [4.911, 2.234, 8.623], [9.001, 5.64, 6.587], [6.819, 7.537, 12.585], [5.216, 6.1, 6.4], [1.629, 1.094, 7.924], [0.497, 2.198, 11.892], [0.963, 3.523, 8.087], [5.202, 7.543, 12.529], [9.53, 6.995, 9.402], [5.587, 1.794, 13.879], [3.402, 1.986, 12.087], [8.298, 7.282, 12.031], [3.859, 5.571, 10.285], [4.754, 5.945, 12.706], [1.91, 2.072, 12.645], [6.573, 4.87, 8.493], [2.074, 9.091, 7.578], [7.66, 9.745, 18.044], [5.93, 0.639, 10.761], [10.196, 0.99, 12.662], [4.289, 1.08, 13.128], [7.186, 0.806, 11.772], [6.244, 4.941, 6.886], [4.938, 7.596, 6.928], [1.471, 7.997, 8.573], [6.199, 8.6, 7.2], [1.042, 6.544, 6.049], [1.518, 5.007, 5.765], [0.704, 3.779, 6.485], [10.023, 9.28, 20.654], [8.355, 2.776, 20.145], [6.321, 6.486, 22.917], [9.821, 3.963, 22.728], [4.488, 1.286, 18.409], [8.071, 5.371, 23.21], [8.066, 9.25, 24.663], [4.178, 6.07, 17.185], [6.321, 3.962, 22.726], [8.13, 7.951, 20.148], [2.82, 6.486, 22.919], [1.094, 6.857, 17.043], [4.57, 5.372, 23.209], [1.069, 0.124, 23.195], [8.074, 6.811, 24.73], [10.118, 5.186, 18.796], [9.82, 1.243, 22.909], [2.182, 4.711, 15.603], [0.673, 2.62, 20.04], [0.898, 5.368, 21.081], [4.635, 8.042, 21.175], [4.568, 9.251, 24.667], [4.57, 6.81, 24.733], [7.943, 5.199, 21.068], [6.318, 9.214, 22.714], [4.568, 3.997, 24.679], [9.82, 6.489, 22.908], [4.568, 1.555, 24.724], [9.821, 9.217, 22.712], [6.321, 7.961, 24.3], [6.513, 3.631, 20.493], [5.129, 5.348, 20.723], [2.82, 9.212, 22.713], [6.303, 7.146, 20.756], [9.847, 4.156, 20.489], [6.056, 1.698, 19.933], [7.632, 2.879, 15.631], [1.069, 5.371, 23.208], [9.821, 7.959, 24.295], [1.071, 3.998, 24.68], [1.07, 1.555, 24.726], [3.954, 0.432, 20.966], [2.82, 7.96, 24.3], [2.819, 1.238, 22.908], [6.332, 1.263, 17.553], [1.122, 6.587, 19.434], [9.82, 2.705, 24.307], [6.32, 2.704, 24.306], [4.202, 9.685, 18.699], [7.832, 0.892, 19.368], [8.069, 3.997, 24.682], [6.425, 4.31, 18.593], [2.818, 3.962, 22.724], [10.265, 8.101, 18.928], [2.955, 7.521, 19.066], [4.568, 0.122, 23.194], [1.065, 6.81, 24.73], [6.32, 1.238, 22.911], [4.233, 4.441, 15.748], [2.505, 1.919, 20.829], [8.07, 1.555, 24.728], [3.095, 9.083, 20.581], [1.258, 0.114, 21.138], [0.792, 2.92, 17.215], [1.25, 8.089, 20.859], [1.069, 9.25, 24.666], [7.552, 4.681, 16.812], [8.07, 0.125, 23.194], [6.083, 0.591, 14.886], [8.211, 10.446, 21.09], [4.124, 4.778, 18.857], [2.82, 2.704, 24.304], [4.461, 9.726, 15.304], [9.53, 8.426, 16.527], [7.783, 6.559, 17.411], [0.789, 4.856, 16.868], [8.987, 1.639, 17.615], [8.83, 0.108, 15.133], [2.171, 4.968, 18.593], [5.787, 7.39, 18.844], [6.103, 5.168, 15.699], [9.512, 9.976, 13.529], [3.01, 8.623, 16.148], [0.863, 8.679, 16.279], [6.754, 2.041, 12.758], [4.208, 3.318, 17.394], [9.586, 4.846, 16.154], [5.569, 8.763, 16.378], [7.701, 1.202, 16.264], [0.944, 10.36, 17.138], [2.412, 1.208, 18.873], [0.609, 9.211, 14.496], [0.58, 1.401, 18.257], [4.364, 7.938, 17.758], [4.937, 3.074, 14.539], [9.931, 0.276, 19.337], [8.469, 8.072, 18.144], [3.959, 3.044, 19.98], [8.798, 5.77, 12.382], [3.956, 0.617, 16.425]]}, "structure_after_r2SCAN": {"cell_angstrom": [10.5, 10.5, 30.0], "elements": "O O Si O Si O O O O O Si Si O O O O O O O Si O O Si O O O O O Si O O O O Si O Si O Si O O Si O O O Si O O O Si O Si Si Si Si Si O O O O O O O O O Si Si Si Si O Si O Si Hf O O O Hf Hf O O O O O O Hf Hf O O O O O O O O O O O O O O O Hf Hf O O Hf Hf O O Hf Hf O O O Hf O O Hf Hf Hf O Hf O O O O O Hf O O Hf Hf O Hf O O O O Hf Hf O O Hf Hf Ta O O Ta O O O O O Ta O Ta O O O O Ta O O O Ta Ta O O Ta O O O", "tags": "0001001101111000001110110011010100000101011001001011111111001111100000001122122121212221211112212222221121111222212211221121211222112111121211121111111111111111111111111111", "positions_angstrom": [[3.497, 2.172, 6.365], [4.709, 10.22, 8.692], [0.591, 2.062, 8.727], [7.271, 2.496, 9.3], [2.102, 1.363, 6.375], [1.678, 7.81, 5.267], [0.788, 1.982, 10.312], [3.915, 3.583, 11.954], [9.574, 1.588, 8.383], [8.516, 0.798, 10.717], [7.102, 4.027, 9.758], [9.645, 4.935, 11.293], [6.119, 4.446, 10.974], [1.025, 2.388, 5.71], [9.637, 4.157, 6.458], [4.038, 8.484, 5.919], [7.383, 0.137, 8.334], [5.687, 0.768, 6.525], [4.778, 7.961, 10.95], [4.672, 4.929, 11.513], [10.458, 5.97, 10.313], [10.448, 8.305, 9.0], [4.77, 0.99, 9.705], [8.598, 4.306, 10.253], [1.365, 6.654, 7.648], [8.922, 6.267, 8.079], [8.346, 7.48, 10.403], [2.343, 7.814, 9.915], [2.509, 8.99, 6.025], [7.722, 10.198, 12.785], [2.26, 10.498, 5.5], [3.517, 1.291, 10.678], [4.19, 7.248, 8.296], [8.236, 1.189, 9.202], [9.948, 6.637, 5.733], [6.011, 10.142, 7.666], [7.526, 5.428, 6.038], [3.836, 7.188, 9.874], [5.747, 3.474, 6.44], [4.696, 8.756, 13.539], [4.978, 2.168, 6.98], [9.424, 8.29, 12.729], [10.466, 3.746, 12.027], [4.911, 2.234, 8.623], [9.001, 5.64, 6.587], [6.848, 7.559, 12.566], [5.216, 6.1, 6.4], [1.629, 1.094, 7.924], [0.56, 2.25, 11.88], [0.963, 3.523, 8.087], [5.238, 7.645, 12.502], [9.536, 6.998, 9.398], [5.791, 2.062, 13.771], [3.459, 2.05, 12.111], [8.335, 7.308, 12.04], [3.837, 5.625, 10.313], [4.742, 6.046, 12.739], [1.962, 2.088, 12.659], [6.573, 4.87, 8.493], [2.074, 9.091, 7.578], [7.935, 10.073, 17.92], [5.946, 0.575, 10.763], [10.212, 1.062, 12.598], [4.409, 1.253, 13.213], [7.23, 0.789, 11.727], [6.244, 4.941, 6.886], [4.938, 7.596, 6.928], [1.471, 7.997, 8.573], [6.199, 8.6, 7.2], [1.042, 6.544, 6.049], [1.518, 5.007, 5.765], [0.704, 3.779, 6.485], [10.318, 9.586, 20.46], [8.7, 3.104, 19.934], [6.65, 6.796, 22.725], [10.15, 4.273, 22.535], [4.773, 1.64, 18.273], [8.4, 5.68, 23.017], [8.396, 9.56, 24.471], [4.544, 6.43, 17.008], [6.65, 4.271, 22.533], [8.442, 8.275, 20.038], [3.15, 6.795, 22.726], [1.376, 7.18, 16.882], [4.899, 5.681, 23.017], [1.398, 0.433, 23.003], [8.403, 7.121, 24.537], [10.448, 5.498, 18.602], [10.149, 1.552, 22.717], [2.486, 5.08, 15.394], [0.985, 2.939, 19.848], [1.236, 5.693, 20.886], [4.92, 8.407, 20.983], [4.897, 9.56, 24.475], [4.9, 7.12, 24.54], [8.308, 5.501, 20.883], [6.647, 9.524, 22.521], [4.898, 4.307, 24.486], [10.15, 6.798, 22.715], [4.898, 1.865, 24.532], [10.15, 9.527, 22.519], [6.65, 8.27, 24.107], [6.88, 3.991, 20.279], [5.469, 5.691, 20.501], [3.15, 9.521, 22.521], [6.58, 7.53, 20.597], [10.178, 4.487, 20.297], [6.382, 2.063, 19.778], [7.917, 3.171, 15.432], [1.399, 5.681, 23.016], [10.15, 8.268, 24.102], [1.4, 4.307, 24.488], [1.399, 1.864, 24.534], [4.267, 0.787, 20.738], [3.15, 8.27, 24.108], [3.149, 1.548, 22.715], [6.596, 1.593, 17.399], [1.44, 6.92, 19.231], [10.15, 3.014, 24.115], [6.649, 3.013, 24.113], [4.5, 10.03, 18.518], [8.141, 1.229, 19.206], [8.398, 4.306, 24.489], [6.761, 4.621, 18.37], [3.148, 4.271, 22.532], [10.514, 8.379, 18.778], [3.278, 7.861, 18.867], [4.898, 0.432, 23.001], [1.395, 7.12, 24.537], [6.649, 1.548, 22.719], [4.55, 4.832, 15.516], [2.795, 2.256, 20.646], [8.399, 1.865, 24.535], [3.374, 9.437, 20.372], [1.592, 0.431, 20.952], [1.115, 3.24, 17.025], [1.559, 8.418, 20.659], [1.398, 9.559, 24.474], [7.866, 4.995, 16.573], [8.399, 0.434, 23.002], [6.321, 0.915, 14.797], [8.519, 10.772, 20.912], [4.441, 5.096, 18.63], [3.149, 3.014, 24.111], [4.612, 10.101, 15.111], [9.774, 8.731, 16.43], [8.078, 6.846, 17.233], [1.109, 5.165, 16.674], [9.286, 1.95, 17.429], [8.979, 0.265, 15.064], [2.493, 5.306, 18.368], [6.18, 7.838, 18.655], [6.432, 5.51, 15.456], [9.569, 10.042, 13.475], [3.24, 8.986, 16.02], [1.1, 8.975, 16.12], [6.868, 2.158, 12.552], [4.535, 3.685, 17.15], [9.909, 5.163, 15.951], [5.791, 9.144, 16.157], [7.949, 1.51, 16.118], [1.196, 10.698, 16.913], [2.691, 1.489, 18.705], [0.788, 9.389, 14.324], [0.873, 1.717, 18.064], [4.708, 8.306, 17.57], [5.207, 3.412, 14.323], [10.245, 0.597, 19.168], [8.69, 8.368, 18.017], [4.228, 3.356, 19.731], [8.848, 5.801, 12.399], [4.177, 0.966, 16.275]]}, "run_times": ["melt and quench of 2 cells with the learned potential PET-MAD, 64 runs (172 atoms): 2,169 to 5,211 s each on 4 vCPUs (AMD EPYC, Intel Xeon).", "r²SCAN relaxation, 128 runs (172 atoms): 123 to 933 s each on 16 vCPUs (AMD EPYC, Intel Xeon).", "HSE06 single point, 4 runs (172 atoms): 501 to 856 s each on 16 vCPUs (AMD EPYC, Intel Xeon)."]}